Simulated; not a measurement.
{"formula": "RbCdBr3", "space_group": "Pnma", "property": "electric field gradients and quadrupole couplings", "method": {"name": "r²SCAN+rVV10", "program": "dft", "known_error": "In our tests on 74 crystals, 83 quadrupole couplings of various elements lay typically 10% from the measured ones, and within 25% four times in five, though small ones can be far off."}, "notes": ["The gradients are for atoms at rest. Vzz is the tensor's principal value of largest size. A coupling is the size of eQVzz/h, for the isotope's tabulated quadrupole moment Q (Stone, IAEA, INDC(NDS)-0833, 2021). A site's number counts its element's sites in the structure's order.", "The remaining notes are on the crystal's structure and ground state.", "The gap of a halide in r²SCAN+rVV10 is typically 25 to 35% too narrow, by our tests."], "caution": "The crystal's structure or ground state is in some doubt; see the notes after the results.", "values": {"sites": {"Rb": {"Vzz_1e21_V_per_m2": -2.14, "asymmetry": 0.68, "isotope": "87Rb", "quadrupole_coupling_size_MHz": 6.9, "highest_NQR_line_MHz": 3.7}, "Cd": {"Vzz_1e21_V_per_m2": -4.59, "asymmetry": 0.72}, "Br1": {"Vzz_1e21_V_per_m2": 18.3, "asymmetry": 0.38, "Vzz_axis": "towards a neighbouring Cd", "isotope": "79Br", "quadrupole_coupling_size_MHz": 136, "highest_NQR_line_MHz": 69.9}, "Br2": {"Vzz_1e21_V_per_m2": -15.3, "asymmetry": 0.67, "Vzz_axis": "at 86° to its shortest bond (to Cd)", "isotope": "79Br", "quadrupole_coupling_size_MHz": 114, "highest_NQR_line_MHz": 61.1}, "Br3": {"Vzz_1e21_V_per_m2": -5.48, "asymmetry": 0.08, "Vzz_axis": "at 77° to its shortest bond (to Cd)", "isotope": "79Br", "quadrupole_coupling_size_MHz": 40.9, "highest_NQR_line_MHz": 20.5}}}, "structure": {"cell": {"a": 9.397, "b": 4.197, "c": 15.585}, "sites": [["Rb", "4c", 0.0719, 0.25, 0.1733], ["Cd", "4c", 0.3358, 0.25, 0.9433], ["Br", "4c", 0.2133, 0.25, 0.7893], ["Br", "4c", 0.3324, 0.25, 0.5047], ["Br", "4c", 0.4722, 0.25, 0.1031]], "relaxed_in": "r²SCAN+rVV10", "starting_structure": "a calculated one from the Materials Project"}, "ground_state": {"method": "r²SCAN+rVV10", "program": "dft", "energy_above_hull_meV_per_atom": 0, "magnetic_order": "none"}, "notes_on_the_results": {"notes": ["By Löwdin's projections, Br1's p orbital along the axis of Vzz holds 1.82 electrons, and the two across it 1.95 each on average; Br2's p orbital along the axis of Vzz holds 1.96 electrons, and the two across it 1.86 each on average; Br3's p orbital along the axis of Vzz holds 1.90 electrons, and the two across it 1.87 each on average. These counts move charge from anions to cations, so they compare only between sites with like neighbours, and to about 0.03 electron. In our tests an imbalance of under 0.2 electron followed the gradient poorly.", "The remaining notes are on the crystal's structure and ground state.", "Learned potentials relaxed some other structures of this formula and put them higher, and DFT didn't calculate them, so one may still be lower."]}, "run_times": {"this_property": ["r²SCAN+rVV10 single point with electric field gradients (20 atoms, 72 k-points): 13 s on 16 vCPUs (AMD EPYC).", "r²SCAN+rVV10 single point (20 atoms, 72 k-points): 18 s on 16 vCPUs (AMD EPYC).", "Together these used 8.3 vCPU-minutes."]}}